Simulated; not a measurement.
{"formula": "FrW2O6", "space_group": "I4_1/amd", "property": "relaxed structure and formation energy", "method": {"name": "r²SCAN+U (U = 3 eV on W)", "program": "dft", "known_error": "On oxides and halides with a U in our tests, it missed measured formation enthalpies by 0.03 eV per atom and volumes by 1% on average."}, "notes": ["A learned potential took the relaxation's first steps, and DFT finished it. No distortion of lower symmetry was looked for, except any that an order of spins or orbitals brings, so the crystal may be unstable against one.", "The hull is built from a list of measured and predicted phases of these elements, in the same method. Most of those were relaxed by a learned potential and then loosely by DFT, which in a few left the potential's cell as it was.", "The energies of the metals with a U, and of O₂, F₂ and Cl₂, each have a shift that is fitted to measured formation enthalpies.", "A label such as O1 counts that element's sites, in the structure's order.", "The formation energy is relative to bcc Fr (a calculated form, as the solid has never been made), W's fitted energy and O₂'s fitted energy.", "Nearly all the compounds of Fr from which the hull is built are copies of like elements' compounds, so a missing competing phase is likelier than usual.", "Francium has no stable isotope, so this crystal is radioactive.", "The formation energy isn't corrected for spin–orbit coupling.", "r²SCAN+U can choose the wrong magnetic order, or give one to a crystal that really has none.", "With a U, an order of the d orbitals can distort a crystal far more than it really does."], "caution": "Some of these results are doubtful; see the notes after them.", "values": {"formation_energy_eV_per_atom": -2.25, "energy_above_hull_meV_per_atom": 9, "band_gap_eV": 0.0, "states_at_fermi_level_per_eV_per_atom": 0.06, "unenhanced_sommerfeld_coefficient_mJ_per_K2_per_mol_of_atoms": 0.14, "density_g_per_cm3": 8.21, "volume_Å3_per_atom": 15.44, "magnetic_order": "ferromagnetic", "kind_of_order_is_decided_in_this_method": true, "net_moment_μB_per_formula_unit": 1.0, "band_gap_with_spin_orbit_eV": 0.0, "states_at_fermi_level_with_spin_orbit_per_eV_per_atom": null, "dimensions_of_bonding": 3, "is_polar": false, "nearest_neighbours_Å": {"W–O": 1.93, "Fr–O": 3.26}, "neighbours": {"Fr": "18 O (6 at 3.26 to 3.27 and 12 at 3.72 to 3.74 Å)", "W": "6 O at 1.93 Å [WO₆ octahedron]", "O1": "2 W at 1.93 Å (144° apart) and 3 Fr (1 at 3.26 and 2 at 3.74 Å)", "O2": "2 W at 1.93 Å (142° apart) and 3 Fr (1 at 3.27 and 2 at 3.72 Å)"}, "shortest_distances_of_other_pairs_Å": {"W–W": 3.66}, "lowest_mixture_of_other_formulas": [{"formula": "Fr6W11O36", "space_group": "R-3c", "share_of_atoms": 0.982, "formation_energy_eV_per_atom": -2.301, "structure_is_by_analogy": true}, {"formula": "W", "share_of_atoms": 0.018}], "energy_above_that_mixture_meV_per_atom": 8}, "structure": {"origin_choice": 2, "cell": {"a": 7.352, "c": 10.282}, "sites": [["Fr", "4a", 0, 0.75, 0.125], ["W", "8d", 0, 0, 0.5], ["O", "8e", 0, 0.25, 0.1919], ["O", "16g", 0.3149, 0.5649, 0.875]], "relaxed_in": "r²SCAN+U (U = 3 eV on W)", "before_relaxation": {"source": "a guess, made by putting other elements into another crystal's structure, with its cell estimated from like compounds, by learned potentials and a fit to DFT's volumes", "space_group": "Fd-3m", "origin_choice": 2, "cell": {"a": 10.412}, "sites": [["Fr", "8a", 0.125, 0.125, 0.125], ["W", "16d", 0.5, 0.5, 0.5], ["O", "48f", 0.44, 0.125, 0.125]]}}, "notes_on_the_results": {"notes": ["The values with spin–orbit coupling rest on a further run, with no atom moved and the spins started along c. All the others leave it out. The states vary steeply with energy near the Fermi level, so their average can be far from the density at that level itself.", "The states at the Fermi level are averaged over about 0.1 eV. Its bands overlap so little that this average may be what gives it most of them, so they and the Sommerfeld coefficient are only rough.", "The crystal's relaxation began in space group Fd-3m with 18 atoms in the primitive cell, and didn't keep that symmetry.", "Through its 6 O, W shares corners with 6 W (W–O–W 142 to 144°). That count leaves out Fr.", "The crystal lies 9 meV per atom above another structure of this formula, one built by analogy with a form of CsW₂O₆, in space group Imma. That structure has a formation energy of −2.260 eV per atom and 15.5 Å³ per atom, and is listed with 18 atoms in its primitive cell. On its own mesh of k-points, that structure's gap is 0.7 eV in r²SCAN+U (a full calculation may find another magnetic order, and a gap that differs by about 1 eV).", "The lowest calculated mixture of competing phases rests on the fitted energy of W, with which that metal's compounds are usually off by 0.1 eV for each of its atoms, and seldom by over 0.3. Alloys and other metal-rich compounds of W are left out in r²SCAN+U, and one of them might lower the mixture.", "Occupations of the d shells' natural orbitals, out of 1 for each spin, with U = 3 eV on W: W, majority 0.68, 0.38 × 2, 0.33, 0.31 and minority 0.37 × 2, 0.29, 0.28, 0.26.", "The electrons with a U may settle in several states, and this is the lowest that a search found in this cell. The orbitals with a U have less symmetry than the starting structure, and the atoms were free to follow.", "It has no gap, as the valence and conduction bands overlap, by at least 0.10 eV.", "With spin–orbit coupling any gap is at most 0.04 eV.", "The crystal comes out as a metal with its U, which suits insulators: a U favours moments, and an order of charges or orbitals that would open a gap can be missed."]}, "run_times": {"relaxation_and_ground_state": ["The learned potential PET-MAD, first guess at the structure, which DFT may not use (18 atoms): 11 s on 4 vCPUs (AMD EPYC).", "r²SCAN+U single point, 12 runs (18 atoms): from 31 s (75 k-points, light settings) to 13 min (4×4×4 k-mesh, spin-polarised) on 4 vCPUs (Intel Xeon), summing to 25 min.", "r²SCAN+U single point, 6 runs (spin-polarised): from 15 s to 57 s (both of those: 36 atoms, 32 k-points, light settings) on 16 vCPUs, summing to 3.4 min.", "r²SCAN+U search for the lowest filling of the orbitals, 3 runs (18 atoms, 2×2×2 k-mesh, spin-polarised, light settings): 22 s to 19 min each on 4 vCPUs (Intel Xeon), summing to 32 min.", "r²SCAN+U relaxation, 8 runs (spin-polarised): from 45 s (18 atoms, 7×7×7 k-mesh, 2 steps) to 5.7 min (36 atoms, 32 k-points, 7 steps) on 16 vCPUs, summing to 22 min.", "r²SCAN+U single point with band energies, 4 runs (18 atoms, 7×7×7 k-mesh, spin-polarised): from 30 s (bands at 27 k-points) to 69 s (bands at 20 k-points) on 16 vCPUs, summing to 3.7 min.", "r²SCAN+U single point with density of states (18 atoms, 75 k-points, 600-point k-mesh for the density of states, spin-polarised): 22 s on 16 vCPUs (Intel Xeon).", "r²SCAN+U+SOC single point with density of states (18 atoms, 75 k-points, 600-point k-mesh for the density of states): 4.7 min on 16 vCPUs (Intel Xeon).", "r²SCAN+U+SOC single point with band energies (18 atoms, 75 k-points, bands at 18 k-points): 2.3 min on 16 vCPUs (Intel Xeon).", "Together these used 13 vCPU-hours."]}}